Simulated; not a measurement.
{"formula": "LaP5", "space_group": "P2_1/m", "property": "vacancy", "of": {"defect": "La vacancy", "site": ["La", "2e", 0.1183, 0.25, 0.473], "charge": 0}, "method": {"name": "r²SCAN supercell, relaxed in a fixed cell", "program": "dft", "known_error": "In 25 pure metals the vacancy's energy was 0.3 eV from the measured one on average and up to 1.1 eV off, and five vacancies other than O's in compounds with a gap were 0.2 to 1.1 eV too low; no alloy or metallic compound was checked, and of magnetic compounds only two oxides, whose O vacancies were 0.3 and 0.9 eV too high."}, "notes": ["It is in a supercell of 72 atoms that repeats every 11.2 Å.", "In the compound the chemical potential of La is at most its element's, and wherever it is lower, the vacancy costs less by as much.", "This functional tends to spread holes that may really be localised, with a distortion and a deep level, and no starting structure was made to localise a single one.", "Only the neutral defect was calculated, though in a crystal with a gap a charged one may cost less.", "An element's sites are numbered in the order in which the structure lists them."], "caution": "Some of these results are doubtful; see the notes after them.", "values": {"formation_energy_with_its_atom_put_in_its_element_eV": 6.19, "the_same_with_no_atom_moved_eV": 6.33, "element_as": "double hcp La (space group P6_3/mmc)", "change_of_net_moment_muB": null}, "structure": {"cell": {"a": 5.575, "b": 9.707, "c": 10.023, "beta": 104.26}, "sites": [["La", "2e", 0.1183, 0.25, 0.473], ["La", "2e", 0.1465, 0.25, 0.9951], ["P", "2e", 0.5623, 0.25, 0.344], ["P", "2e", 0.588, 0.25, 0.8557], ["P", "4f", 0.0848, 0.5337, 0.842], ["P", "4f", 0.1293, 0.5409, 0.361], ["P", "4f", 0.444, 0.5846, 0.8089], ["P", "4f", 0.4719, 0.5933, 0.3095]], "relaxed_in": "r²SCAN", "starting_structure": "a calculated one from the Materials Project"}, "ground_state": {"method": "r²SCAN", "program": "dft", "energy_above_hull_meV_per_atom": 0, "magnetic_order": "none"}, "notes_on_the_results": {"notes": ["Of the sites that DFT relaxed, the cheapest is La1. In the unrelaxed cell, electrons or holes crowd the bands, for which our own rough estimate has taken 0.42 eV off. Without such corrections, relaxing gains 0.48 eV.", "Relaxing moves the nearest atoms: 8 P by between 0.16 Å inwards and 0.18 Å outwards. The distances that shorten by 0.4 Å or more, to under 3.6 Å, are 3 La–P from 4.06 to 3.57 Å.", "It has no moment in this cell, where both spins share an odd number of electrons equally, though a lone vacancy would have at least one unpaired. The crystal's gap in r²SCAN is 0.31 eV, and the vacancy leaves 3.0 holes in the valence band or near it. Electrons or holes crowd the band of so small a cell, and an estimate of that, 0.08 eV, has been taken off the energy.", "A learned potential (PET-OMat) gave DFT its first guesses, and found no other low minimum by pushing the atoms around this vacancy. From the undistorted crystal, DFT reached the same energy. 16 further starting structures for DFT had a new bond between two of the vacancy's anions, or one anion moved into the empty site. Those gave no clearly lower form. Also relaxed: La2 from its first guess, at the same energy (its largest move is P's 0.24 Å); La1 from a starting structure with an anion in the empty site, 0.60 eV higher (its largest move is P's 2.46 Å and its shortest new contact is P–P at 2.19 Å); La2 from a starting structure with an anion in the empty site, 0.60 eV higher (its largest move is P's 4.00 Å, its shortest new contact is P–P at 2.30 Å and its highest filled level lies about 0.4 eV above the valence band); La2 from a starting structure with an anion in the empty site, 0.60 eV higher; La1 from a starting structure with an anion in the empty site, 0.67 eV higher; La2 from a starting structure with an anion in the empty site, 0.90 eV higher; La2 from a starting structure with an anion in the empty site, 1.10 eV higher; La1 from a starting structure with an anion in the empty site, 1.23 eV higher; La1 from a starting structure with an anion in the empty site, 1.77 eV higher.", "The remaining notes are on the crystal's structure and ground state.", "In r²SCAN, a gap as narrow as this crystal's is often half the real one, or less."]}, "run_times": {"this_property": ["The learned potential PET-OMat, relaxations of a supercell with a vacancy (71 atoms, 2 defect positions): 56 s on 16 vCPUs (Intel Xeon).", "r²SCAN relaxation in a fixed cell, 25 runs (8 k-points): from 41 s (71 atoms, 9 steps) to 6.6 min (71 atoms, spin-polarised, 9 steps) on 16 vCPUs, summing to 53 min.", "r²SCAN single point, 43 runs: from 15 s (71 atoms, 8 k-points) to 5.3 min (71 atoms, 8 k-points, spin-polarised) on 16 vCPUs, summing to 66 min.", "r²SCAN single point (24 atoms, 24 k-points): 20 s on 4 vCPUs (Intel Xeon).", "Together these used 32 vCPU-hours.", "Its runs, timed or not, include those on the perfect crystal, but not any shared ones behind its element's energy."]}}